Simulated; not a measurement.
{"film": "Ru", "face": "Ru(10-11)", "precursor": "Ru(tmm)(CO)3", "co_reactants": ["O3", "H2"], "abbreviations": {"tmm": "trimethylenemethane, C4H6"}, "about": "A calculated cycle of thermal atomic layer deposition (ALD), in growth on one face of the film itself, so it says nothing of nucleation on another material. Its values are calculated, and use a measurement only where they say so. The precursor and the process may never have been tried, and volatility wasn't calculated. * marks an adsorbed species, (g) a gas and (s) a solid. Formulas show which atoms are joined, and no multiple bonds.", "caveat": "In rev-vdW-DF2's tests of this slab with Cl, CO and an adatom, a finer k-mesh than the energies' moved an energy of adsorption by up to 0.02 eV (1.0%), a wider cell (where the site was the same) by 0.008 eV (0.4%), and more held layers by 0.09 eV (4.8%), where the percentages are of those energies' mean size.", "series": ["Thermal ALD on Ru(10-11) with O3 and then H2, in which the metal's precursor changes", "Thermal ALD on Ru(10-11) from Ru(tmm)(CO)3, in which the co-reactant changes", "Thermal ALD from Ru(tmm)(CO)3 and O3 and then H2, in which the film or its face changes"], "conditions": "Ru(tmm)(CO)3 at 10 Pa for 2 s, then O3 at 100 Pa for 10 s, then H2 at 100 Pa for 10 s, each followed by 5 s in vacuum.", "method": {"slab": "The slab was cut from the crystal at rev-vdW-DF2's lattice (a = 2.711, c = 4.276 Å), and is 6.5 Å thick, with its lowest 50% of atoms held. In rev-vdW-DF2 its surface energy is 10% above that of the lowest face that was tried, (0001).", "dft": "Plane-wave PAW DFT in our DFT code. Each adsorbed fragment and each step was calculated alone on a slab about 11 to 14 Å wide. Learned potentials proposed poses and paths, and rev-vdW-DF2 gave the structures and the adsorbates' harmonic vibrations. r²SCAN+rVV10, optB88-vdW and RPBE are single points on those. optB88-vdW is close kin to rev-vdW-DF2, so their agreement shows little. RPBE has no dispersion, and can leave a molecule unbound on those structures, which acts as a false barrier to its landing, so its kinetics means little for bulky precursors.", "network": "The steps were listed by rule: the loss of each ligand, the scissions of small fragments, chosen transfers of H and of ligands, and the ways to volatile products. A step outside that list may be faster. A metal complex or silane that any of our cycles doses is taken only in the pose in which it lands, even where a step makes it on the face. Some have a form that is lower by 0.2 to about 2 eV, so such a step can be far too slow. A larger ligand breaks down only by the one or two routes that a rough search with the learned potential PET-MAD found easiest, and takes H in one order. That choice matters: for one Ru precursor, adding other cycles' carbon fragments cut the growth 7 to 600 times, and the precursor's own deposition thousands of times.", "rates": "Harmonic transition-state theory, on the adsorbates' own modes less a saddle's lowest, with those under 50 cm⁻¹ raised to that, and ideal gases with their full entropy. There's no tunnelling, and equivalent paths count once. Diffusion and a molecule's landing in its adsorbed state are assumed to have no barrier. An atom joins or leaves a solid, with no barrier, as a bare adatom. On a flat face a lone one usually lies well above the solid, so the last ligand may leave more easily at a real step or island. A metal atom can also do so with one of the face's O, as at a kink, and in a further run with one halogen. Either can give etching, which may or may not be real. Where DFT's layers of a compound film's own elements, or of Al or Zn, gather into islands, atoms also pass straight between those and the solids, which can speed etching as well as growth, though a step's values are a lone adatom's. Other atoms first have to leave theirs.", "simulation": "Our own mean-field rate equations, with 15 sites a nm² and nothing fitted to measurements, ran from the clean face for up to 100 cycles. Residues can go on building up for thousands, so even a growth that isn't marked as still changing may later fall, or stop. By-products never return, one with a metal, Si or B but no C or H leaves no faster than its vapour pressure in that functional allows (where it isn't also a reactant, and the calculated solids and 100 Pa of O2 can make it up; RPBE's is often many powers of ten above the others', and can give false etching), and the face keeps its structure. In a cycle, residues stay on top and block the face, and a solid that their chemical potentials favour is only noted. The precursor was also run by itself, on the steps that all its cycles on this face share, and once more with its metal's carbides, nitrides, oxides and phosphides free to grow and one atomic layer of the film within reach. Any carbon of its own can also become graphite, with no barrier, in a third such run, and in no other. In those three its own O, and its N except on a nitride, are crowded as its other fragments are. No other solid has a surface of its own, so the model can miss the growth of an oxide that ends a real window. The cycles ended sooner only where they repeated exactly, or were very slow to integrate. Any others are marked as still changing if their deposit varied by over 5% plus 0.005 atoms a nm² in the last 30, unless they swing. A swing's mean can depend on the time steps. Bare foreign adatoms that are under 1e-20 a site name no solid, unless the face also holds islands of them, or bare carbon chains.", "crowding": "A fragment's binding weakens as in DFT's layers of it, or of one with the same two or more atoms other than H, and steeply beyond the densest, which a small cell can make too sharp for a large ligand. Any other, and NH3, is raised by the layer's spreading pressure times its van der Waals footprint, and if it's volatile by at most its binding. Any attraction in DFT's layers is left out, unless single atoms gather into islands. A gas with a calculated vapour pressure counts as volatile above 1e-4 Pa, a sharp switch that can itself start or stop the growth. Only this cycle's own layers lend their curves, so another cycle on this face may crowd the same fragment differently. A molecule that may lie on top of the layer takes almost no room, so one that evaporates slowly can pile up past a layer. A metal complex's saddle is raised as its reactants are, and any other by the mean of its two sides. There are no hydrogen bonds between unlike species, so NH3 and H2O are hindered too much. In 5678 of our rev-vdW-DF2 calculations of a fragment or a saddle in a layer of another, made after this rule was chosen, the mean rise was 0.52 eV, and 0.80 eV by this rule, whose mean error was 0.50 eV (77% of the rises' mean size). 40% of those layers were of O, CO, Cl or F, and 75% on pure metals. A full layer can jam, since a step's products need their whole size in it, which can give a false lack of growth. Growth can be very sensitive to those sizes: making one residue 7% smaller cut one cycle's a hundredfold, and giving fragments that differ only in H their own sizes, in place of one, moved some onsets by over 200 K, in several functionals alike. The model also assumes that H crowds only H, that bare metal atoms crowd only each other, that a co-reactant's own O, N, halogen, Si, B, Al or Zn species crowd only each other (but for O beside a halide or oxide precursor), and that all the rest crowd each other. In DFT's layers those groups do crowd each other. The assumption stands in for a real layer's defects and for reactions on top of it, so the groups' amounts can add up to more than a real face holds. One further run has a single group. Where a layer was calculated in two cells, and its lone fragment binds more strongly in the wider one than in the narrower, that gain is left out, as is any smaller repulsion. Here an adsorbed metal atom with two or more O and nothing else is crowded as those O are, since by its footprint it would take the place of a layer of O. DFT's few cells of such oxides among O crowd them less than that, so their escape may be underestimated."}, "checks_against_measurements": ["This model missed our pass mark against published processes (70% of each outcome right, and temperatures within 50 K, better than guessing their median and 75% in order). So did an earlier version, whose cases guided its changes. It ran at its own doses, on flat faces, and is fitted to no case, but wasn't built blind to any. Growth counted, self-limited or not, at any temperature that the paper tried, unless one foreign solid stayed favoured. The figures are rev-vdW-DF2's. Its new cases are too few for a pass. Of 6 processes that grew the metal, it grew it in 3, but all of those are just old cases with one more dose. In 6 that grew an oxide or a nitride, it grew no metal, but nothing else either. For 7 precursors, its temperatures of decomposition were a mean 219 K from the published ones (42% of the absolute temperature; +162 K with its sign), or 120 K (23%; +40 K) if their carbon can become graphite, against 85 K for guessing their median. Many of the published ones are only upper bounds, and one is disputed. On the old cases, which are no test of the changes, it grew the metal in 19 of the 24 that did (RPBE in 4, and rev-vdW-DF2 in 2 if every adsorbate crowds every other), and wrongly in 3 of the 11 that didn't. It was off by 78 K (16%; +58 K) in 18 lowest reported temperatures of growth, against 47 K for guessing, and by 267 K (50%; +255 K) in 8 of decomposition, or 126 K (24%; +37 K) with graphite, against 86 K. Temperatures outside 50 to 650 °C count as those ends, and without graphite 9 of the 15 precursors didn't decompose below 650 °C. Most of the processes that grew the metal burn the ligands of Ru, Rh or Ir, and none confirms the model's growth from a chloride, or of a silicide or an aluminide.", "The model also missed our pass mark on published processes for Co, Cu, Ni, Pt, W and four nitrides, with no silicide or aluminide among them. They were listed beforehand, but the model was then changed after runs on closely related cycles, and a few weren't calculated. In rev-vdW-DF2 it grew the metal in 13 of 15 that did (7 if every adsorbate crowds every other, and 4 in RPBE), though two of those were only a Cu precursor's own decomposition. The count stayed at 13 until more of nitrogen's steps were added, which made it 14, but that came after these results had been seen, so the gain is no test. It grew the metal in just 2 of 12 more that had been set aside as poorer tests. It grew a conducting nitride in 2 of 10 that did, and only from 450 °C. Of 28 that gave an oxide, another nitride or nothing, it wrongly grew the conductor in 11 (4 with that crowding), and nothing in 14. With O₂ or O₃ as the only co-reactant, all 12 processes of Co, Cu, Ni and W really gave oxides, but it gave the metal in 7. It was off by a mean 122 K (23% of the absolute temperature; +89 K with its sign) in 11 lowest reported temperatures of growth, most of all on the nitrides, against 79 K for guessing their median. In 11 temperatures of decomposition, many only bounds and none on Cu or Ni, it was off by 264 K (51%; +264 K), or 135 K (26%; +84 K) with graphite, against 66 K. Those figures count as 650 °C the 2 that didn't grow below that, and the 7 that didn't decompose (1 with graphite).", "Against the tabulated enthalpies of 26 whole reactions of 12 precursors (halides, carbonyls and RuO₄), for each molecule of precursor, the mean absolute error was 1.57 eV (47% of the mean size) in rev-vdW-DF2, 1.59 (47%) in r²SCAN+rVV10, 1.94 (57%) in optB88-vdW and 1.76 (52%) in RPBE. Every one was too far uphill in every method, so the methods' spread doesn't show this error. VASP repeated three of them in all but RPBE, and was a further 0.05 to 0.36 eV uphill (2% to 13% of the error). In rev-vdW-DF2, 93 differences between them of over 0.3 eV (5.1 on average) were 15% off, and 95% had the right sign. So rev-vdW-DF2 missed our pass mark (0.5 eV and 15%). For 3 that burn two precursors' ligands, the mean absolute error was 5.53 eV (8.9% of the mean size) in rev-vdW-DF2, 4.46 (7.1%) in r²SCAN+rVV10, 5.67 (9.1%) in optB88-vdW and 4.88 (7.8%) in RPBE. So rev-vdW-DF2 missed our pass mark (the same).", "Against 15 barriers of small molecules on Ru, Rh, Ir and NiAl, derived from measurements (three are those of functionals that match molecular beams, one of them RPBE), the mean absolute error was 0.41 eV (46% of the mean size) in rev-vdW-DF2, 0.50 (55%) in r²SCAN+rVV10, 0.35 (39%) in optB88-vdW and 0.16 (18%) in RPBE. On average rev-vdW-DF2 put the 7 from the gas 0.56 eV (77%) too low, the 5 splittings on the surface 0.29 eV (31%) too low and the 3 recombinations 0.28 eV (22%) too high. In rev-vdW-DF2, 29 differences between them of over 0.2 eV (0.87 on average) were 58% off, and 86% had the right sign. So rev-vdW-DF2 missed our pass mark (0.2 eV and 25%, with differences under 50% off and 85% right in sign). RPBE met it. Trends between faces are barely tested. No measured case had a halogen, a precursor or a large ligand, or was on Mo or a silicide.", "Against 9 binding energies of H, O and small molecules on Ru, Rh and Ir, derived from measurements, the mean absolute error was 0.33 eV (29% of the mean size) in rev-vdW-DF2, 0.49 (43%) in r²SCAN+rVV10, 0.33 (29%) in optB88-vdW and 0.29 (25%) in RPBE. In rev-vdW-DF2, all of them were too strong. RPBE's error is mostly that of NH₃ and two alkanes, which it binds too weakly or not at all. In rev-vdW-DF2, 7 differences between them of over 0.2 eV (0.61 on average) were 25% off, and 100% had the right sign. So rev-vdW-DF2 missed our pass mark (0.2 eV and 25%, with differences under 50% off and 85% right in sign). Trends between faces are barely tested. No measured case had a halogen, a precursor or a large ligand, or was on Mo or a compound."], "this_network": {"fragments": 74, "steps": {"with a saddle": 128, "with no saddle on their lowest proposed path": 4, "with an estimated top": 3}, "layers": 11}, "how_steps_are_given": "Each functional's list is the reaction energy and the barrier (electronic, in eV), and log10 of the rate constant per second at 200, 300 and 400 °C. All are for the bare face, and count from reactants that lie apart, so crowding changes them. A rate is the constant times each reactant's coverage, and a landing's is for one site at its dose's pressure. The bonds and the prefactor are rev-vdW-DF2's, and the prefactor goes with the electronic barrier at 300 °C. The lists of fastest steps rank only scissions, chosen transfers and desorption, and not additions or most other reverse steps, which may be faster.", "cycle": {"simulation": "rev-vdW-DF2's at 225 °C", "outcome": "self-limited growth", "its last cycle's balance for each Ru atom, to two figures, without traces but with side reactions, which an endless supply of gas can make huge": "Ru(tmm)(CO)3(g) + 4.8e+06 O3(g) + 0.41 H2(g) → Ru(s) + 4.5 CO2(g) + 2.5 CO(g) + 7.1e+06 O2(g) + 3.4 H2O(g)", "route": "One closed route along that cycle's net flows, for one unit of Ru. Others run beside it, so its net reaction needn't be the balance. On balance this route takes up no H2.", "net": {"reaction": "Ru(tmm)(CO)3(g) + 4 O3(g) → Ru(s) + 5 CO2(g) + 2 CO(g) + 3 H2O(g)", "electronic energy, and free energy at 200, 300 and 400 °C with each gas at 1 bar, in eV": {"rev-vdW-DF2": [-29.21, -32.39, -33.07, -33.74], "r²SCAN+rVV10": [-30.81, -33.99, -34.67, -35.34], "optB88-vdW": [-29.39, -32.57, -33.26, -33.93], "RPBE": [-29.52, -32.7, -33.39, -34.06]}, "agreement": "The functionals agree on the sign at 300 °C, where they differ by up to 1.60 eV, or 5% of its mean size.", "by_other_methods": {"about": "Enthalpy at 298 K, partly from measurement. The gases and the solid's free atoms are in each method, in Gaussians, with rev-vdW-DF2's vibrations. The atoms condense by their elements' measured enthalpies of sublimation (CRC Handbook, 2000), and a compound forms from its elements in rev-vdW-DF2. It has no spin–orbit coupling, whose lowering of a heavy atom would put deposition further downhill. No rate or simulation uses it. Against the tabulated enthalpies of 12 reductions of gaseous halides and oxides by H₂, the mean absolute error was 0.46 eV (20% of the mean size) in ωB97M-V, 0.55 (23%) in ωB97M(2) and 0.35 (15%) in CCSD(T). So ωB97M-V missed our pass mark (0.5 eV and 15%). On the 26 reactions by which the slabs' methods were checked, the mean absolute error was 0.72 eV (21% of the mean size) in ωB97M-V, 0.85 (25%) in ωB97M(2) and 0.32 (9.4%) in CCSD(T). On the 3 that burn ligands, the mean absolute error was 1.68 eV (2.7% of the mean size) in ωB97M-V, 1.68 (2.7%) in ωB97M(2) and 0.32 (2.1%) in CCSD(T) (on the 1 that gave a value). No scored case had Rh or Ir.", "enthalpy_at_25_°C_eV": {"CCSD(T)": -32.23, "ωB97M-V": -33.67, "ωB97M(2)": -32.7}}}, "doses": [{"dose": "Ru(tmm)(CO)3", "sum": "Ru(tmm)(CO)3(g) → Ru(s) + CHCC* + CCO* + 2 CO(g) + 5/2 H2(g)", "steps": [{"step": "Ru(tmm)(CO)3(g) → Ru(tmm)(CO)3*", "rev-vdW-DF2": [-4.3, 0.0, 3.7, 3.7, 3.6], "r²SCAN+rVV10": [-4.97, 0.0, 3.7, 3.7, 3.6], "optB88-vdW": [-4.0, 0.0, 3.7, 3.7, 3.6], "RPBE": [-1.7, 0.0, 3.7, 3.7, 3.6]}, {"step": "Ru(tmm)(CO)3* → Ru(tmm)(CO)2* + CO*", "rev-vdW-DF2": [-0.86, 0.17, 10.9, 11.2, 11.5], "r²SCAN+rVV10": [-0.85, 0.2, 10.6, 11.0, 11.3], "optB88-vdW": [-0.88, 0.14, 11.3, 11.6, 11.7], "RPBE": [-0.72, 0.08, 11.9, 12.1, 12.2], "bonds_at_the_saddle": "Ru–C 2.16 Å", "log10_prefactor": 12.8}, {"step": "Ru(tmm)(CO)2* → Ru(tmm)(CO)* + CO*", "rev-vdW-DF2": [-0.38, 0.36, 10.0, 10.7, 11.2], "r²SCAN+rVV10": [-0.39, 0.45, 9.0, 9.9, 10.5], "optB88-vdW": [-0.32, 0.26, 11.0, 11.5, 11.9], "RPBE": [-0.53, 0.05, 13.0, 13.1, 13.1], "bonds_at_the_saddle": "Ru–C 2.41 Å", "log10_prefactor": 13.9}, {"step": "Ru(tmm)(CO)* → Ru(tmm)* + CO*", "rev-vdW-DF2": [-0.11, 0.2, 10.7, 11.1, 11.3], "r²SCAN+rVV10": [-0.15, 0.22, 10.5, 10.9, 11.2], "optB88-vdW": [-0.09, 0.11, 11.6, 11.8, 12.0], "RPBE": [-0.12, 0.09, 11.8, 12.0, 12.2], "bonds_at_the_saddle": "Ru–C 2.28 Å", "log10_prefactor": 12.8}, {"step": "Ru(tmm)* → Ru* + tmm*", "rev-vdW-DF2": [-0.08, 0.28, 9.9, 10.4, 10.8], "r²SCAN+rVV10": [0.0, 0.36, 9.0, 9.6, 10.1], "optB88-vdW": [-0.09, 0.25, 10.2, 10.6, 11.0], "RPBE": [0.04, 0.37, 8.9, 9.6, 10.1], "bonds_at_the_saddle": "Ru–C 2.90 Å", "log10_prefactor": 12.8}, {"step": "tmm* → CH2C(CH)CH2* + H*", "rev-vdW-DF2": [-0.13, 0.47, 9.1, 9.9, 10.4], "r²SCAN+rVV10": [-0.21, 0.49, 9.0, 9.7, 10.3], "optB88-vdW": [-0.04, 0.53, 8.5, 9.4, 9.9], "RPBE": [-0.05, 0.48, 9.1, 9.8, 10.3], "bonds_at_the_saddle": "C–H 1.65 Å", "log10_prefactor": 14.0}, {"step": "CH2C(CH)CH2* → CH2C(C)CH2* + H*", "rev-vdW-DF2": [-0.55, 0.26, 11.3, 11.6, 11.8], "r²SCAN+rVV10": [-0.65, 0.23, 11.6, 11.9, 12.1], "optB88-vdW": [-0.46, 0.33, 10.5, 11.0, 11.3], "RPBE": [-0.59, 0.22, 11.6, 11.9, 12.1], "bonds_at_the_saddle": "C–H 1.45 Å", "log10_prefactor": 13.9}, {"step": "CH2C(C)CH2* → CH2C(C)CH* + H*", "rev-vdW-DF2": [-0.15, 0.55, 8.4, 9.2, 9.7], "r²SCAN+rVV10": [-0.22, 0.55, 8.4, 9.2, 9.8], "optB88-vdW": [-0.02, 0.66, 7.2, 8.2, 8.9], "RPBE": [0.01, 0.71, 6.7, 7.8, 8.6], "bonds_at_the_saddle": "C–H 1.63 Å", "log10_prefactor": 14.0}, {"step": "CH2C(C)CH* → CH2CC* + CH*", "rev-vdW-DF2": [-0.83, 0.66, 6.6, 7.8, 8.6], "r²SCAN+rVV10": [-0.95, 0.67, 6.5, 7.7, 8.6], "optB88-vdW": [-0.82, 0.68, 6.4, 7.6, 8.4], "RPBE": [-0.86, 0.67, 6.5, 7.7, 8.5], "bonds_at_the_saddle": "C–C 1.98 Å", "log10_prefactor": 13.6}, {"step": "CH2CC* → CHCC* + H*", "rev-vdW-DF2": [-0.24, 0.49, 9.4, 10.1, 10.6], "r²SCAN+rVV10": [-0.31, 0.49, 9.4, 10.1, 10.6], "optB88-vdW": [-0.12, 0.59, 8.3, 9.2, 9.8], "RPBE": [-0.1, 0.61, 8.2, 9.1, 9.7], "bonds_at_the_saddle": "C–H 1.56 Å", "log10_prefactor": 14.4}, {"step": "CO* → CO(g)", "times": "2", "rev-vdW-DF2": [2.19, 2.19, -6.9, -2.9, -0.2], "r²SCAN+rVV10": [2.37, 2.37, -8.8, -4.5, -1.5], "optB88-vdW": [2.07, 2.07, -5.6, -1.8, 0.7], "RPBE": [1.63, 1.63, -0.9, 2.0, 4.0], "log10_prefactor": 16.3}, {"step": "CH* → C* + H*", "rev-vdW-DF2": [-0.12, 0.9, 5.1, 6.6, 7.6], "r²SCAN+rVV10": [-0.23, 0.88, 5.3, 6.8, 7.8], "optB88-vdW": [-0.03, 1.01, 4.0, 5.7, 6.8], "RPBE": [-0.03, 0.97, 4.4, 6.0, 7.1], "bonds_at_the_saddle": "C–H 1.47 Å", "log10_prefactor": 14.5}, {"step": "CO* + C* → CCO*", "rev-vdW-DF2": [0.98, 1.47, -2.6, 0.1, 2.0], "r²SCAN+rVV10": [1.14, 1.59, -3.9, -0.9, 1.2], "optB88-vdW": [0.84, 1.46, -2.5, 0.2, 2.1], "RPBE": [0.78, 1.37, -1.5, 1.0, 2.8], "bonds_at_the_saddle": "C–C 1.67 Å", "log10_prefactor": 13.0}, {"step": "2 H* → H2*, with no saddle by assumption", "times": "5/2", "note": "Many starts of H2* fell apart as they relaxed on the learned potential PET-MAD, so the simulation lets it split and rejoin with no saddle, beside any path that has one. DFT didn't test that.", "reaction_energy_eV": {"rev-vdW-DF2": 0.81, "r²SCAN+rVV10": 0.92, "optB88-vdW": 0.74, "RPBE": 0.74}}, {"step": "H2* → H2(g)", "times": "5/2", "rev-vdW-DF2": [0.53, 0.53, 9.0, 9.9, 10.5], "r²SCAN+rVV10": [0.68, 0.68, 7.4, 8.6, 9.4], "optB88-vdW": [0.47, 0.47, 9.6, 10.4, 10.9], "RPBE": [0.32, 0.32, 11.3, 11.8, 12.1], "log10_prefactor": 14.6}, {"step": "Ru* → Ru(s)", "reaction_energy_eV": {"rev-vdW-DF2": -0.82, "r²SCAN+rVV10": -0.86, "optB88-vdW": -0.75, "RPBE": -0.7}}]}, {"dose": "O3", "sum": "4 O3(g) + CHCC* + CCO* → 5 CO2(g) + 1/2 H2O(g) + 5/2 O*", "steps": [{"step": "O3(g) → 3 O*", "times": "4", "note": "No minimum was found for O3*, whose pieces stand for it.", "rev-vdW-DF2": [-10.74, 0.0, 5.1, 5.0, 5.0], "r²SCAN+rVV10": [-11.52, 0.0, 5.1, 5.0, 5.0], "optB88-vdW": [-10.78, 0.0, 5.1, 5.0, 5.0], "RPBE": [-9.54, 0.0, 5.1, 5.0, 5.0]}, {"step": "CHCC* → CHC* + C*", "rev-vdW-DF2": [-0.85, 0.91, 3.7, 5.3, 6.5], "r²SCAN+rVV10": [-0.99, 0.87, 4.2, 5.7, 6.8], "optB88-vdW": [-0.73, 1.04, 2.4, 4.3, 5.6], "RPBE": [-0.79, 0.96, 3.2, 4.9, 6.1], "bonds_at_the_saddle": "C–C 1.82 Å", "log10_prefactor": 13.4}, {"step": "CCO* → CO* + C*", "rev-vdW-DF2": [-0.98, 0.49, 8.1, 8.9, 9.5], "r²SCAN+rVV10": [-1.14, 0.44, 8.6, 9.3, 9.8], "optB88-vdW": [-0.84, 0.61, 6.8, 7.8, 8.6], "RPBE": [-0.78, 0.59, 7.0, 8.0, 8.7], "bonds_at_the_saddle": "C–C 1.67 Å", "log10_prefactor": 13.2}, {"step": "CHC* + O* → CHCO*", "rev-vdW-DF2": [0.94, 1.72, -5.5, -2.3, -0.1], "r²SCAN+rVV10": [0.98, 1.86, -7.0, -3.6, -1.1], "optB88-vdW": [0.91, 1.64, -4.6, -1.6, 0.6], "RPBE": [0.93, 1.72, -5.6, -2.4, -0.1], "bonds_at_the_saddle": "C–O 1.89 Å", "log10_prefactor": 12.8}, {"step": "CHCO* → CO* + CH*", "rev-vdW-DF2": [-1.21, 0.44, 8.9, 9.8, 10.3], "r²SCAN+rVV10": [-1.23, 0.53, 8.0, 9.0, 9.6], "optB88-vdW": [-1.2, 0.41, 9.2, 10.0, 10.5], "RPBE": [-1.37, 0.18, 11.7, 12.1, 12.3], "bonds_at_the_saddle": "C–C 1.73 Å", "log10_prefactor": 13.6}, {"step": "CH* + O* → HCO*", "rev-vdW-DF2": [1.33, 1.9, -7.3, -3.7, -1.2], "r²SCAN+rVV10": [1.44, 2.04, -8.8, -5.0, -2.3], "optB88-vdW": [1.26, 1.81, -6.4, -3.0, -0.6], "RPBE": [1.3, 1.89, -7.3, -3.7, -1.2], "bonds_at_the_saddle": "C–O 1.90 Å", "log10_prefactor": 12.9}, {"step": "HCO* → CO* + H*", "rev-vdW-DF2": [-0.67, 0.53, 9.0, 9.8, 10.4], "r²SCAN+rVV10": [-0.71, 0.48, 9.5, 10.3, 10.8], "optB88-vdW": [-0.6, 0.59, 8.3, 9.2, 9.9], "RPBE": [-0.81, 0.52, 9.1, 9.9, 10.5], "bonds_at_the_saddle": "C–H 1.49 Å", "log10_prefactor": 14.5}, {"step": "C* + O* → CO*", "times": "2", "rev-vdW-DF2": [0.78, 2.29, -10.9, -6.7, -3.7], "r²SCAN+rVV10": [0.95, 2.45, -12.6, -8.1, -4.9], "optB88-vdW": [0.69, 2.28, -10.8, -6.6, -3.6], "RPBE": [0.52, 2.25, -10.5, -6.4, -3.4], "bonds_at_the_saddle": "C–O 1.76 Å", "log10_prefactor": 13.4}, {"step": "CO* + O* → CO2*", "times": "5", "rev-vdW-DF2": [1.28, 1.52, -3.3, -0.5, 1.5], "r²SCAN+rVV10": [1.24, 1.58, -4.0, -1.0, 1.0], "optB88-vdW": [1.27, 1.46, -2.7, 0.1, 2.0], "RPBE": [1.4, 1.51, -3.2, -0.4, 1.6], "bonds_at_the_saddle": "C–O 1.68 Å", "log10_prefactor": 12.9}, {"step": "CO2* → CO2(g)", "times": "5", "rev-vdW-DF2": [0.86, 0.86, 7.4, 9.0, 10.1], "r²SCAN+rVV10": [1.14, 1.14, 4.4, 6.5, 8.0], "optB88-vdW": [0.79, 0.79, 8.1, 9.6, 10.6], "RPBE": [-0.15, 0.0, 13.0, 13.1, 13.1], "log10_prefactor": 16.5}, {"step": "H* + O* → OH*", "rev-vdW-DF2": [0.59, 1.33, -0.3, 2.1, 3.8], "r²SCAN+rVV10": [0.61, 1.43, -1.4, 1.2, 3.0], "optB88-vdW": [0.55, 1.32, -0.2, 2.1, 3.8], "RPBE": [0.6, 1.34, -0.4, 2.0, 3.7], "bonds_at_the_saddle": "O–H 1.35 Å", "log10_prefactor": 13.8}, {"step": "2 OH* → H2O* + O*", "times": "1/2", "rev-vdW-DF2": [0.23, 0.61, 6.4, 7.5, 8.3], "r²SCAN+rVV10": [0.36, 0.72, 5.2, 6.5, 7.4], "optB88-vdW": [0.21, 0.56, 6.9, 7.9, 8.6], "RPBE": [-0.07, 0.46, 8.0, 8.8, 9.4], "bonds_at_the_saddle": "O–H 1.05 Å, H–O 1.48 Å", "log10_prefactor": 12.8}, {"step": "H2O* → H2O(g)", "times": "1/2", "rev-vdW-DF2": [0.65, 0.65, 8.6, 9.6, 10.3], "r²SCAN+rVV10": [0.78, 0.78, 7.3, 8.5, 9.4], "optB88-vdW": [0.66, 0.66, 8.5, 9.6, 10.2], "RPBE": [0.26, 0.26, 12.8, 13.1, 13.1], "log10_prefactor": 15.4}]}, {"dose": "H2", "sum": "5/2 H2(g) + 5/2 O* → 5/2 H2O(g)", "steps": [{"step": "H2(g) → H2*", "times": "5/2", "rev-vdW-DF2": [-0.53, 0.0, 5.8, 5.7, 5.7], "r²SCAN+rVV10": [-0.68, 0.0, 5.8, 5.7, 5.7], "optB88-vdW": [-0.47, 0.0, 5.8, 5.7, 5.7], "RPBE": [-0.32, 0.0, 5.8, 5.7, 5.7]}, {"step": "H2* → 2 H*, with no saddle by assumption", "times": "5/2", "note": "Many starts of H2* fell apart as they relaxed on the learned potential PET-MAD, so the simulation lets it split and rejoin with no saddle, beside any path that has one. DFT didn't test that.", "reaction_energy_eV": {"rev-vdW-DF2": -0.81, "r²SCAN+rVV10": -0.92, "optB88-vdW": -0.74, "RPBE": -0.74}}, {"step": "H* + O* → OH*", "times": "5", "values": "as above"}, {"step": "2 OH* → H2O* + O*", "times": "5/2", "values": "as above"}, {"step": "H2O* → H2O(g)", "times": "5/2", "values": "as above"}]}]}, "competing_reactions": {"fastest_steps_of_each_reactant_and_ligand": {"Ru(tmm)(CO)3*": [{"step": "Ru(tmm)(CO)3* → Ru(tmm)(CO)2* + CO*", "values": "as above"}, {"step": "Ru(tmm)(CO)3* → Ru(CH2C(CH)CH2)(CO)3* + H*", "rev-vdW-DF2": [-0.74, 0.55, 8.8, 9.6, 10.1], "r²SCAN+rVV10": [-0.79, 0.57, 8.6, 9.4, 10.0], "optB88-vdW": [-0.74, 0.63, 8.0, 8.9, 9.6], "RPBE": [-0.68, 0.63, 7.9, 8.9, 9.5], "bonds_at_the_saddle": "C–H 1.67 Å", "log10_prefactor": 14.4}, {"step": "Ru(tmm)(CO)3* → Ru(CO)3* + tmm*", "note": "Its top is the highest of several saddles. In DFT further bonds parted beyond its top.", "rev-vdW-DF2": [-0.61, 0.77, 6.7, 7.9, 8.8], "r²SCAN+rVV10": [-0.61, 0.77, 6.8, 8.0, 8.8], "optB88-vdW": [-0.61, 0.9, 5.4, 6.8, 7.8], "RPBE": [-0.48, 0.98, 4.5, 6.1, 7.2], "bonds_at_the_saddle": "Ru–C 3.27 Å", "log10_prefactor": 14.7}, {"step": "Ru(tmm)(CO)3* → Ru(tmm)(CO)3(g)", "rev-vdW-DF2": [4.3, 4.3, -27.2, -19.1, -13.4], "r²SCAN+rVV10": [4.97, 4.97, -34.3, -24.9, -18.4], "optB88-vdW": [4.0, 4.0, -24.0, -16.4, -11.2], "RPBE": [1.7, 1.7, 0.6, 3.8, 6.0], "log10_prefactor": 18.8}], "H2*": [{"step": "H2* → 2 H*", "rev-vdW-DF2": [-0.81, 0.03, 13.0, 13.1, 13.1], "r²SCAN+rVV10": [-0.92, 0.02, 13.0, 13.1, 13.1], "optB88-vdW": [-0.74, 0.05, 12.9, 12.9, 12.9], "RPBE": [-0.74, 0.04, 13.0, 13.0, 13.0], "bonds_at_the_saddle": "H–H 1.07 Å", "log10_prefactor": 13.3}, {"step": "H2* → H2(g)", "values": "as above"}], "tmm*": [{"step": "tmm* → CH2C(CH)CH2* + H*", "values": "as above"}, {"step": "tmm* + O* → CH2C(CH)CH2* + OH*", "rev-vdW-DF2": [0.46, 1.45, -1.1, 1.4, 3.2], "r²SCAN+rVV10": [0.4, 1.5, -1.7, 0.9, 2.7], "optB88-vdW": [0.51, 1.5, -1.7, 0.9, 2.7], "RPBE": [0.55, 1.46, -1.2, 1.3, 3.1], "bonds_at_the_saddle": "C–H 1.49 Å, H–O 1.28 Å", "log10_prefactor": 14.1}], "CO*": [{"step": "CO* → C* + O*", "rev-vdW-DF2": [-0.78, 1.51, -3.3, -0.5, 1.4], "r²SCAN+rVV10": [-0.95, 1.5, -3.2, -0.5, 1.4], "optB88-vdW": [-0.69, 1.59, -4.1, -1.3, 0.8], "RPBE": [-0.52, 1.73, -5.6, -2.5, -0.3], "bonds_at_the_saddle": "C–O 1.76 Å", "log10_prefactor": 12.7}, {"step": "CO* → CO(g)", "values": "as above"}]}, "the_precursor_alone": {"about": "One dose and purge of the precursor on the clean face at 400 °C, in rev-vdW-DF2's simulation.", "gases_given_off_less_taken_up_per_nm2": {"CO(g)": 12, "H2(g)": 9.3, "Ru(tmm)(CO)3(g)": -4.0}, "left_on_each_nm2": {"CHCC*": 5.1, "C2*": 0.3}, "one_of_its_routes": "Ru(tmm)(CO)3(g) → Ru(s) + 4/3 CHCC* + 3 CO(g) + 7/3 H2(g)", "steps": [{"step": "Ru(tmm)(CO)3(g) → Ru(tmm)(CO)3*", "values": "as above"}, {"step": "Ru(tmm)(CO)3* → Ru(tmm)(CO)2* + CO*", "values": "as above"}, {"step": "Ru(tmm)(CO)2* → Ru(tmm)(CO)* + CO*", "values": "as above"}, {"step": "Ru(tmm)(CO)* → Ru(tmm)* + CO*", "values": "as above"}, {"step": "Ru(tmm)* → Ru* + tmm*", "values": "as above"}, {"step": "tmm* → CH2C(CH)CH2* + H*", "values": "as above"}, {"step": "CH2C(CH)CH2* → CH2C(C)CH2* + H*", "values": "as above"}, {"step": "CH2C(C)CH2* → CH2C(C)CH* + H*", "values": "as above"}, {"step": "CH2C(C)CH* → CH2CC* + CH*", "values": "as above"}, {"step": "CH2CC* → CHCC* + H*", "values": "as above"}, {"step": "CO* → CO(g)", "times": "3", "values": "as above"}, {"step": "CH* → C* + H*", "times": "2/3", "values": "as above"}, {"step": "CH* + C* → CHC*", "times": "1/3", "rev-vdW-DF2": [1.05, 1.58, -3.8, -0.8, 1.3], "r²SCAN+rVV10": [1.2, 1.72, -5.2, -2.0, 0.2], "optB88-vdW": [0.97, 1.55, -3.5, -0.6, 1.4], "RPBE": [0.96, 1.52, -3.1, -0.3, 1.7], "bonds_at_the_saddle": "C–C 1.92 Å", "log10_prefactor": 13.1}, {"step": "CHC* + C* → CHCC*", "times": "1/3", "rev-vdW-DF2": [0.85, 1.76, -5.8, -2.5, -0.2], "r²SCAN+rVV10": [0.99, 1.86, -6.8, -3.3, -0.9], "optB88-vdW": [0.73, 1.76, -5.8, -2.5, -0.2], "RPBE": [0.79, 1.75, -5.6, -2.3, -0.1], "bonds_at_the_saddle": "C–C 1.82 Å", "log10_prefactor": 13.0}, {"step": "2 H* → H2*, with no saddle by assumption", "times": "7/3", "values": "as above"}, {"step": "H2* → H2(g)", "times": "7/3", "values": "as above"}, {"step": "Ru* → Ru(s)", "values": "as above"}]}, "by_thermodynamics": {"about": "Each reactant's most favourable overall reaction by itself or with the film, whatever its rate, among the calculated solids and this network's gases, by rev-vdW-DF2's free energy at 300 °C.", "Ru(tmm)(CO)3": {"reaction": "Ru(tmm)(CO)3(g) → Ru(s) + 4 C(s) + 3/2 CO2(g) + 3/2 CH4(g)", "electronic energy, and free energy at 200, 300 and 400 °C with each gas at 1 bar, in eV": {"rev-vdW-DF2": [-3.36, -4.34, -4.53, -4.72], "r²SCAN+rVV10": [-3.42, -4.4, -4.59, -4.78], "optB88-vdW": [-3.28, -4.26, -4.45, -4.64], "RPBE": [-2.65, -3.63, -3.83, -4.01]}, "agreement": "The functionals agree on the sign at 300 °C, where they differ by up to 0.76 eV, or 17% of its mean size."}, "O3": {"reaction": "3/2 Ru(s) + O3(g) → 3/2 RuO2(s)", "electronic energy, and free energy at 200, 300 and 400 °C with each gas at 1 bar, in eV": {"rev-vdW-DF2": [-6.59, -5.51, -5.3, -5.09], "r²SCAN+rVV10": [-7.4, -6.32, -6.11, -5.9], "optB88-vdW": [-7.05, -5.96, -5.75, -5.54], "RPBE": [-5.23, -4.15, -3.94, -3.73]}, "agreement": "The functionals agree on the sign at 300 °C, where they differ by up to 2.17 eV, or 41% of its mean size."}, "H2": "none"}, "decomposition_in_the_gas": {"method": "Single points in Gaussian bases in our DFT code, on PBE0-D3(BJ) structures, for the single steps that a search with the learned potential OrbMol-v2 found likeliest. Saddles have transition-state theory's rates, and bonds that break without one a ceiling, from rejoining at every collision. The rates are for 10 Pa of the vapour in 100 Pa of N2, and are forward ones alone, so less is lost where the products rejoin. Surfaces, chains and routes of several steps aren't counted, and can be far faster. Against 5 measured rates of silanes' and aluminium alkyls' eliminations at high pressure, the rates were off by a mean factor of 18.1 in ωB97M-V, 19.8 in PBE0-D3(BJ) and 86.0 in r²SCAN-D4. As free-energy barriers, in ωB97M-V, 8 differences between them of over 0.2 eV (0.68 on average) were 29% off, and 100% had the right sign. So ωB97M-V missed our pass mark (tenfold, with differences under 50% off and 85% right in sign). No transition metal's rate was checked, nor the slowing at low pressure. These rates aren't in the simulation.", "Ru(tmm)(CO)3": {"fastest_at_400_°C": "Ru(tmm)(CO)3 → Ru(tmm)(CO)2 + CO", "log10 of a ceiling on the calculated channels' forward rate per second at 200, 300 and 400 °C": {"ωB97M-V": [-0.9, 2.5, 4.6], "PBE0-D3(BJ)": [-3.2, 0.6, 3.2], "r²SCAN-D4": [-3.7, 0.2, 2.9], "ωB97M(2)": [-2.6, 1.1, 3.6], "CCSD(T)": [-1.5, 2.0, 4.3]}}, "O3": {"fastest_at_400_°C": "O3 → O2 + O", "log10 of a ceiling on the calculated channels' forward rate per second at 200, 300 and 400 °C": {"ωB97M-V": [0.5, 1.8, 2.7], "PBE0-D3(BJ)": [0.5, 1.8, 2.7], "r²SCAN-D4": [-1.4, 0.2, 1.4], "ωB97M(2)": [0.3, 1.6, 2.5], "CCSD(T)": [-1.6, 0.1, 1.3]}}, "H2": {"fastest_at_400_°C": "H2 → 2 H", "log10 of a ceiling on the calculated channels' forward rate per second at 200, 300 and 400 °C": {"ωB97M-V": [-39.8, -31.6, -25.8], "PBE0-D3(BJ)": [-38.0, -30.1, -24.5], "r²SCAN-D4": [-39.4, -31.3, -25.6], "ωB97M(2)": [-39.8, -31.6, -25.8], "CCSD(T)": [-40.2, -31.9, -26.1]}}}}, "simulated_growth": {"about": "Simulated every 25 °C. Growth is the metal's atoms a nm² in the last cycle, and counts from 0.15. It's unlimited, as in chemical vapour deposition, if it's over 30 or if a dose of the precursor by itself still deposits over a quarter as much after 200 to 1,900 s of it, on the shared steps, which lack any traps or routes that this cycle's add. That deposit may then still be changing, by tenfold or more. What one reactant deposits otherwise is named at about that share, and etching is a net loss of the metal. Such rates assume an endless supply of gas. Self-limited growth needn't be saturated, since the cycle may clear the residues that stop a reactant by itself. A window is where growth is self-limited, the metal's share of the deposit is within 9 at.% of the film's, the precursor doesn't go on depositing with its residues, and no foreign solid is named. One is named only if it's favoured at the end of every dose (in unlimited growth, of the precursor's), among the elements and the incomplete set of compounds, nearly all binary, that were calculated. The face also has to hold over one atom a nm² of each of its foreign elements, even if only in whole ligands, so a solid may be favoured within a window too. Of several, the one that gains most for each of its atoms is named, though another may be more stable. All four functionals put every checked deposition from a halide, a carbonyl or RuO4 too far uphill, by about half of its enthalpy's mean size, so a lack of growth, or etching, may be false even where they agree.", "doubt": "The precursor's carbon has no sink in the model's main runs, so any that stays shuts the face, and limits the growth by assumption. A lack of deposition by the precursor alone, or a window's upper end, is therefore no sign that it's stable. In the other limit, if its carbon can also become graphite with no barrier, which may be too easy, the precursor alone first goes on depositing at 275 °C in rev-vdW-DF2. Only bare C atoms and chains become graphite, so any other fragments can jam the face, and delay that by over 100 K. RuO3 leaves as fast as its vapour pressure in the model allows at 650 °C in r²SCAN+rVV10. That rate is an upper bound, and the pressure can be several powers of ten off, so any etching, onset or end of growth there is unsure. Near or below the simulated amounts of O*, DFT's layers rebuild the face or react, so their saturation is unsure, and a real face may go on reacting.", "rev-vdW-DF2": {"outcomes": {"50 to 625 °C": "self-limited growth", "650 °C": "etching"}, "°C": [100, 150, 200, 250, 300, 350, 400], "Ru in a cycle": [2.1, 3.5, 3.6, 3.7, 4.0, 4.2, 4.3], "Ru from the precursor alone, with no sink for its carbon": [0, 0, 0, 0, 0, 0, 0], "Ru from the precursor alone, if its residues can form solids, and its carbon graphite, with no barrier": [0, 0, 0, 0.019, 5.4, 7.0, 26], "C left in broken ligands by its first dose": [8.2, 15, 16, 16, 16, 16, 16]}, "r²SCAN+rVV10": {"outcomes": {"50 to 650 °C": "self-limited growth"}, "°C": [100, 150, 200, 250, 300, 350, 400], "Ru in a cycle": [1.8, 3.0, 3.5, 3.5, 3.9, 4.0, 4.1], "Ru from the precursor alone, with no sink for its carbon": [0.019, 0, 0, 0, 0, 0, 0], "Ru from the precursor alone, if its residues can form solids, and its carbon graphite, with no barrier": [0.024, 0, 0, 0, 5.3, 6.0, 14], "C left in broken ligands by its first dose": [7.5, 12, 16, 16, 16, 16, 16]}, "optB88-vdW": {"outcomes": {"50 °C": "no growth of Ru", "75 to 625 °C": "self-limited growth", "650 °C": "etching"}, "°C": [100, 150, 200, 250, 300, 350, 400], "Ru in a cycle": [2.5, 3.8, 3.9, 3.9, 4.1, 4.2, 4.3], "Ru from the precursor alone, with no sink for its carbon": [0, 0, 0, 0, 0, 0, 0], "Ru from the precursor alone, if its residues can form solids, and its carbon graphite, with no barrier": [0, 0, 0, 0, 5.3, 5.7, 10], "C left in broken ligands by its first dose": [10, 15, 16, 16, 16, 16, 16], "at_50_°C_where_the_cycles_give_no_growth": {"left_on_each_nm2": {"O*": 7.8, "CHCC*": 5.2, "H*": 4.8, "CH3CC*": 0.065}, "most_limiting_step": "CHCC* → CHC* + C*, in the dose and purge of H2. Its barrier on the bare face is 1.04 eV. Made ten times faster both ways, it raises the growth a few cycles later from 6.7e-05 to 0.0005, the most of 27 tried that pile up no residue. Over the last 20 of 200 more cycles the mean growth is 0.00067 with that haste, and 6.7e-05 without."}}, "RPBE": {"outcomes": {"50 °C": "no growth of Ru", "75 to 425 °C": "self-limited growth", "450 to 650 °C": "etching"}, "°C": [100, 150, 200, 250, 300, 350, 400], "Ru in a cycle": [2.6, 2.8, 2.6, 2.4, 2.0, 1.7, 1.2], "Ru from the precursor alone, with no sink for its carbon": [0, 0, 0, 0, 0, 0, 0], "Ru from the precursor alone, if its residues can form solids, and its carbon graphite, with no barrier": [0, 0, 0.67, 5.4, 16, 1200, 11000], "C left in broken ligands by its first dose": [12, 11, 9.9, 9.7, 9.0, 8.1, 6.6], "at_50_°C_where_the_cycles_give_no_growth": {"left_on_each_nm2": {"O*": 9.1, "H*": 2.9, "CHCC*": 2.7, "RuO(tmm)*": 1.1}, "most_limiting_step": "The face is still slowly filling with O, of which the doses remove less than they bring."}}, "rev-vdW-DF2, if every adsorbate crowds every other": {"50 to 275 °C": "no growth of Ru, with solid C favoured", "300 to 350 °C": "self-limited growth, with solid C favoured", "375 to 625 °C": "self-limited growth", "650 °C": "etching"}}, "one_simulated_cycle": {"about": "Cycle 3 of rev-vdW-DF2's simulation at 225 °C, on each nm². Only the largest amounts are given.", "doses": [{"dose": "Ru(tmm)(CO)3", "gases_given_off_less_taken_up": {"CO(g)": 8.8, "H2(g)": 8.7, "Ru(tmm)(CO)3(g)": -3.6}, "left_after_its_purge": {"CHCC*": 4.0, "O*": 3.9, "CCO*": 2.0, "C*": 0.085, "H*": 0.081, "CHCCH*": 0.05}}, {"dose": "O3", "gases_given_off_less_taken_up": {"O2(g)": 26000000, "O3(g)": -17000000, "CO2(g)": 16, "H2O(g)": 2.1, "H2(g)": 0.013}, "left_after_its_purge": {"O*": 14}}, {"dose": "H2", "gases_given_off_less_taken_up": {"H2(g)": -10, "H2O(g)": 10}, "left_after_its_purge": {"O*": 4.0}}]}, "simulated_window_up_to_400_°C": {"rev-vdW-DF2": "50 to 400 °C", "r²SCAN+rVV10": "50 to 400 °C", "optB88-vdW": "75 to 400 °C", "RPBE": "75 to 400 °C", "agreement": "All have one, and share 75 to 400 °C.", "rev-vdW-DF2, if every adsorbate crowds every other": "375 to 400 °C", "what the precursor's own deposition leaves of each window if its carbon can also become graphite with no barrier": {"rev-vdW-DF2": "50 to 250 °C", "r²SCAN+rVV10": "50 to 250 °C", "optB88-vdW": "75 to 275 °C", "RPBE": "75 to 175 °C"}, "caveat": "Within rev-vdW-DF2's window, a long dose of the precursor by itself favours solid C. It might go on decomposing on that solid, which the model can't show, so a real window may end far lower.", "solids_within_a_cycle": "At 225 °C rev-vdW-DF2 favours solid C after Ru(tmm)(CO)3, by 0.80 eV an atom; and RuO2 after O3, by 0.77 eV an atom. The model keeps such atoms on top, for another dose to remove, so a real film may be less pure, or that solid."}}